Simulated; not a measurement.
{"formula": "Al2O3", "space_group": "R-3c", "property": "relaxed structure and ground state", "method": {"name": "PBEsol", "program": "dft", "in_general": "The crystal is relaxed with density functional theory in a plane-wave PAW code, using PBEsol, a GGA functional, with spin. DFT starts from a learned potential's guess (PET-MAD or PET-OMat) where that lies near the starting structure, and from the starting structure too where the guess goes far. A few collinear magnetic orders are tried wherever a moment survives, and the relaxation keeps the starting symmetry unless such an order lowers it. All this is at 0 K, for perfectly ordered crystals, without zero-point energy, spin–orbit coupling, a Hubbard U or long-range dispersion forces."}, "values": {"volume_Å3_per_atom": 8.56, "density_g_per_cm3": 3.95, "formation_energy_eV_per_atom": -3.095, "band_gap_eV": 6.03, "least_direct_gap_eV": 6.03, "magnetic_order": "none"}, "structure": {"cell": {"a": 4.774, "c": 13.014}, "sites": [["Al", "12c", 0, 0, 0.1479], ["O", "18e", 0.3058, 0, 0.25]], "relaxed_in": "PBEsol", "starting_structure": "a measured one from the Crystallography Open Database", "before_relaxation": {"space_group": "R-3c", "cell": {"a": 4.758, "c": 12.99}, "sites": [["Al", "12c", 0, 0, 0.1477], ["O", "18e", 0.3062, 0, 0.25]]}}, "measured": ["Measured at 298 K: a = 4.758 Å and c = 12.990 Å (Schreyer et al., Journal of Applied Crystallography, 2014; COD 2300448). The relaxed volume is 0.9% larger. In the measured cell, the relaxed fractional coordinates put every atom within 0.01 Å of its measured place."], "notes_on_the_results": {"notes": ["Relaxed Al₂O₃: space group R-3c, 10 atoms in the primitive cell, 8.56 Å³ per atom, 3.95 g/cm³", "Neighbours: Al has 6 O (3 at 1.86 and 3 at 1.97 Å) [AlO₆ octahedron, angles 80 to 101°]. O has 4 Al (2 at 1.86 and 2 at 1.97 Å). The shortest Al–Al distance is 2.66 Å.", "Formation energy: −3.095 eV per atom, from fcc Al (space group Fm-3m) and O₂ molecules.", "Magnetism: no moments survive from a start with parallel spins.", "Band gap (PBEsol): 6.03 eV, direct, at Γ."]}, "run_times": {"this_calculation": ["PBEsol single point, 2 runs (10 atoms): 2 s (448 k-points) and 3 s (100 k-points, spin-polarised) on 4 vCPUs (Intel Xeon).", "PBEsol relaxation (10 atoms, 100 k-points, 6 steps): 5 s on 4 vCPUs (Intel Xeon).", "PBEsol single point with band energies, 2 runs (10 atoms, 100 k-points): 2 s (bands at 11 k-points) and 3 s (bands at 101 k-points) on 4 vCPUs (Intel Xeon).", "Together these used 60 vCPU-seconds."]}}